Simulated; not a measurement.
{"formula": "Ba3Y4O9", "space_group": "R32", "property": "orbital make-up of the electronic states", "method": {"name": "r²SCAN, with Löwdin's projections of the states", "program": "our DFT code", "known_error": "In our tests on 61 crystals, our DFT code and VASP agreed within 0.05 eV on a centre and 1 point on a share nine times in ten, but another choice of orbitals often changes a share by 10 to 60% of itself, and typically moves a centre by 0.1 eV, or by 0.3 for an early metal's d and 0.7 for a metal's p."}, "notes": ["Our DFT code projects the states on free atoms' orbitals, made orthogonal by Löwdin's method, and our own script averages over energy, so counts and shares are approximate.", "A shell's centre is the mean energy of the middle 80% of its filled states, over all its element's atoms, and its marks are the means around their 10% and 90% points. Its count includes its share of the bonds, so a formally empty shell has one too.", "What a shell has below the lowest energy that is counted, as in the 2s bands of N, O and F, is left out, so its count can be short.", "Energies are from the valence-band top, and states are counted down to −12 eV, or −17 for Ba 5p. A shell may have gaps between its marks, so its centre is a mean and needn't be a level. Weight in a distant band can pull a mark far out, and the centre too.", "The shares of the highest filled and the lowest empty state are means over any states that are degenerate with them. Those within 0.3 eV can differ, since a flatter band nearby can outweigh that state.", "The rest of the states lies in shells that aren't named, such as most elements' outer s, or in no orbital, as between the atoms. At the lowest empty state it is so large that the named shells are a poor description. Most metals' empty p shells aren't projected on, so their neighbours' counts and shares take in part of that weight.", "The empty d shell of Ba is projected on for the shares, and not for the counts.", "The d shells of Ba and Y are wide enough to take in part of the neighbours' states, so their weight in the filled states can be too high.", "These states are calculated without spin–orbit coupling, which would split Ba 5p.", "The remaining notes are on the crystal's structure and ground state.", "The gap in r²SCAN is typically 20 to 30% too narrow, by our tests."], "structure": {"cell": {"a": 6.096, "c": 25.438}, "sites": [["Ba", "3a", 0, 0, 0], ["Ba", "6c", 0, 0, 0.4169], ["Y", "6c", 0, 0, 0.1565], ["Y", "6c", 0, 0, 0.2819], ["O", "9d", 0.4357, 0, 0], ["O", "18f", 0.0138, 0.5694, 0.4437]], "relaxed_in": "r²SCAN", "starting_structure": "a calculated one from the Materials Project"}, "values": {"filled_shells": {"Ba 5p": {"electrons_per_atom": 5.9, "centre_eV": -10.9, "lower_mark_eV": -11.2, "upper_mark_eV": -10.4}, "Y 4d": {"electrons_per_atom": 1.3, "centre_eV": -1.79, "lower_mark_eV": -3.3, "upper_mark_eV": -0.8}, "O 2p": {"electrons_per_atom": 5.1, "centre_eV": -1.18, "lower_mark_eV": -2.2, "upper_mark_eV": -0.3}}, "shares_within_0.3_eV_of_the_valence_band_top_percent": {"O 2p": 94, "Y 4d": 2, "Ba 5d": 1, "the rest": 3}, "shares_within_0.3_eV_of_the_conduction_band_bottom_percent": {"Ba 5d": 44, "Y 4d": 21, "O 2p": 9, "the rest": 26}, "shares_of_the_highest_filled_state_percent": {"O 2p": 96, "Y 4d": 1, "the rest": 3}, "shares_of_the_lowest_empty_state_percent": {"Ba 5d": 19, "Y 4d": 9, "O 2p": 6, "the rest": 66}}, "ground_state": {"method": "r²SCAN", "program": "our DFT code", "energy_above_hull_meV_per_atom": 24, "magnetic_order": "none"}, "notes_on_the_results": {"notes": ["The highest energy at which Ba 5p holds most of the states is −10.64 eV, and the next band begins 8.00 eV above that.", "The remaining notes are on the crystal's structure and ground state.", "The crystal's relaxation began in space group R3 with 16 atoms in the primitive cell, and ended within 0.03 Å of the higher symmetry of space group R32."]}, "run_times": {"this_property": ["Our DFT code, r²SCAN single point with density of states, 2 runs (16 atoms, 5×5×5 k-mesh, 11×11×11 k-mesh for the density of states): 50 s to 1.9 min each on 16 vCPUs.", "Of these, the runs added for the analysis of the shells used 30 vCPU-minutes.", "Of these, the runs added for the analysis of the band edges used 13 vCPU-minutes."]}}